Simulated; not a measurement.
{"formula": "DyCuSb2", "space_group": "P4/nmm", "property": "relaxed structure and formation energy", "method": {"name": "r²SCAN", "program": "our DFT code", "known_error": "On compounds of trivalent lanthanides with 4f in the core in our tests, it missed measured volumes by 1.5% and five formation enthalpies by 0.1 eV per atom on average. Its competing phases and elements may have used one too. Put on one zero, their energies agreed within 0.13 meV per atom in nine of ten, but about one magnetic run in fifty ended in another state."}, "notes": ["A learned potential took the relaxation's first steps, and DFT finished it. No distortion of lower symmetry was looked for, except any that an order of spins or orbitals brings, so the crystal may be unstable against one.", "The values with spin–orbit coupling rest on a further run, with no atom moved. All the others leave it out. The coupling's change in the states at the Fermi level is from a coarse mesh of k-points, which in our tests left it up to 0.06 per eV per atom off.", "The hull is built from a list of measured and predicted phases of these elements, in the same method. Most of those were relaxed by a learned potential and then loosely by DFT, which in a few left the potential's cell as it was.", "The states at the Fermi level are averaged over about 0.1 eV.", "A label such as Sb1 counts that element's sites, in the structure's order.", "Dy is calculated as trivalent, with its 4f electrons held in the core, so their moment and levels are left out. Its PAW file is pslibrary's, regenerated with an added f projector that was set by agreement with VASP.", "Holding 4f in the core leaves false steps in formation energy from one lanthanide to the next. The energy above the hull mostly cancels these steps. A frozen 4f shell overstates the lanthanides' contraction. In our r²SCAN tests against measured cells, insulators' volumes were typically 2% too large with Pr or Nd and 1 to 2% too small with Dy to Tm, against 0.5% too large with Y, La or Lu.", "Its values with spin–orbit coupling are our DFT code's without it, plus the changes that VASP finds in r²SCAN, since our DFT code can't add it with our PAW files that hold 4f electrons in the core."], "values": {"formation_energy_eV_per_atom": -0.703, "energy_above_hull_meV_per_atom": 0, "band_gap_eV": 0.0, "states_at_fermi_level_per_eV_per_atom": 0.3, "unenhanced_sommerfeld_coefficient_mJ_per_K2_per_mol_of_atoms": 0.7, "density_g_per_cm3": 8.6, "volume_Å3_per_atom": 22.66, "magnetic_order_without_4f_moments": "none", "formation_energy_with_spin_orbit_eV_per_atom": -0.701, "band_gap_with_spin_orbit_eV": 0.0, "states_at_fermi_level_with_spin_orbit_per_eV_per_atom": 0.31, "dimensions_of_bonding": 3, "is_polar": false, "nearest_neighbours_Å": {"Cu–Sb": 2.65, "Sb–Sb": 3.01, "Dy–Sb": 3.15}, "neighbours": {"Dy": "8 Sb (4 at 3.15 and 4 at 3.27 Å) and 4 Cu at 3.30 Å [distorted cuboctahedron]", "Cu": "4 Sb at 2.65 Å, 4 Cu at 3.01 Å and 4 Dy at 3.30 Å", "Sb1": "4 Sb at 3.01 Å and 4 Dy at 3.27 Å", "Sb2": "4 Cu at 2.65 Å and 4 Dy at 3.15 Å"}, "lowest_mixture_of_other_formulas": [{"formula": "Dy3Cu3Sb4", "space_group": "I-43d", "share_of_atoms": 0.833, "formation_energy_eV_per_atom": -0.841, "structure_is_from": "the Materials Project"}, {"formula": "Sb", "share_of_atoms": 0.167}], "energy_above_that_mixture_meV_per_atom": -2}, "structure": {"origin_choice": 2, "cell": {"a": 4.251, "c": 10.029}, "sites": [["Dy", "2c", 0.25, 0.25, 0.2518], ["Cu", "2a", 0.75, 0.25, 0], ["Sb", "2b", 0.75, 0.25, 0.5], ["Sb", "2c", 0.25, 0.25, 0.8415]], "relaxed_in": "r²SCAN", "before_relaxation": {"source": "a calculated one from the Materials Project", "space_group": "P4/nmm", "origin_choice": 2, "cell": {"a": 4.291, "c": 9.853}, "sites": [["Dy", "2c", 0.25, 0.25, 0.2525], ["Cu", "2a", 0.75, 0.25, 0], ["Sb", "2b", 0.75, 0.25, 0.5], ["Sb", "2c", 0.25, 0.25, 0.8427]]}}, "measured": ["The measured magnetic order is antiferromagnetic, in a sine-wave modulated pattern, at 1.5 K, by neutron diffraction, on a powder (Szytuła et al., Journal of Alloys and Compounds, 2004). The calculation holds the 4f electrons of Dy in the core, and so leaves out their moments.", "The measured Néel temperature is 6.4 K, by neutron diffraction, on a powder (Szytuła et al., Journal of Alloys and Compounds, 2004). The calculation holds the 4f electrons of Dy in the core, and so leaves out their moments.", "The measured direction of the moments is in the basal plane, at 1.5 K, by neutron diffraction, on a powder (Szytuła et al., Journal of Alloys and Compounds, 2004). The calculation holds the 4f electrons of Dy in the core, and so leaves out their moments.", "A real order can be non-collinear, or repeat over a longer distance than any of the few arrangements that are calculated."], "notes_on_the_results": {"notes": ["The formation energy is relative to hcp Dy (taken without spin, though weak 5d moments would lower it by about 20 meV per atom), fcc Cu and rhombohedral Sb.", "No other structure of this formula was found to lie lower.", "No lower state came from starting with parallel spins.", "Its electrons could fill whole bands, but these overlap the next by at least 1.02 eV."]}, "run_times": {"relaxation_and_ground_state": ["The learned potential PET-OMat, first guess at the structure, which DFT may not use (8 atoms): 7 s on 4 vCPUs (Intel Xeon).", "Our DFT code, r²SCAN single point, 5 runs (8 atoms): from 8 s (192 k-points, light settings) to 14 s (192 k-points, spin-polarised, light settings) on 4 vCPUs (AMD EPYC), summing to 61 s.", "Our DFT code, r²SCAN relaxation (8 atoms, 216 k-points, 6 steps): 19 s on 4 vCPUs (AMD EPYC).", "Our DFT code, r²SCAN single point with band energies, 3 runs (8 atoms, 256 k-points): from 13 s (bands at 15 k-points) to 19 s (bands at 126 k-points) on 4 vCPUs (AMD EPYC), summing to 47 s.", "Our DFT code, r²SCAN single point with band energies (8 atoms, 256 k-points, bands at 378 k-points): 10 s on 16 vCPUs (AMD EPYC)."]}}